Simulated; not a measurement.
{"formula": "Ag2GaAlO4", "space_group": "P-3m1", "property": "point defect", "of": {"defect": "Sr on Ag's site"}, "method": {"name": "r²SCAN supercell at one k-point, searched from several starting structures in PBEsol, corrected for its size, and set against HSE06's band edges", "program": "VASP 6.6.1, with our DFT code for the band edges and the permittivity, and pydefect 0.10.1 for the correction", "known_error": "Twenty donors' levels were 0.15 eV from measured ones on average, but the seven deeper than 0.1 eV were 0.4 off and the worst 1.4; formation energies were 0.5 eV off for Schottky and Frenkel pairs, nearly all in halides, and a like calculation of neutral oxygen vacancies was 0.8 eV off."}, "notes": ["Charges from +1 to −1 were calculated, in a supercell of 96 atoms whose images lie 10.2 Å apart. There, at one mean-value k-point, away from Γ, VASP relaxed seven defect structures with PBEsol, and then, with r²SCAN, the best at each charge that the defect held. A relaxation stops, often at its first step in the second functional, once it is predicted to gain under 4 meV more in the first or 8 meV in the second, and that gain is counted. One that runs out of steps may have up to 50 meV left. The size correction (after Kumagai and Oba) uses a static permittivity of 8.2 to 11.4 by axis.", "The remaining notes are on the crystal's structure and ground state.", "r²SCAN puts Cu's and Ag's filled d levels too high, so such a compound's gap is typically 0.8 to 1.5 eV too narrow, and can close."], "caution": "Some of these results are doubtful; see the notes after them.", "structure": {"cell": {"a": 2.931, "c": 12.349}, "sites": [["Ag", "2d", "1/3", "2/3", 0.253], ["Ga", "1a", 0, 0, 0], ["Al", "1b", 0, 0, 0.5], ["O", "2d", "1/3", "2/3", 0.0827], ["O", "2d", "1/3", "2/3", 0.4238]], "relaxed_in": "r²SCAN", "starting_structure": "a calculated one from the Open Quantum Materials Database"}, "values": {"host_band_gap_eV": 2.42, "stable_charges": [1, 0], "transition_levels": [{"charges": "+1/0", "above_valence_band_eV": 2.37, "below_conduction_band_eV": 0.06, "kind": "shallow donor"}], "formation_energy_with_fermi_level_at_valence_band_top_eV": {"+1": 2.78, "0": 5.15}, "formation_energy_with_fermi_level_in_mid_gap_eV": 3.99, "growth_for_these_energies": {"chemical_potentials_from_elements_at_0_K_eV": {"Sr": -6.84, "Ag": 0.0}, "in_equilibrium_with": ["the phases into which the crystal would decompose, in its place", "elemental Ag", "solid AgAlO₂ from the Materials Project", "solid AgGaO₂ from the Materials Project", "solid Al₂O₃ from the Materials Project", "solid SrGa₃Al₉O₁₉ (structure by analogy)"]}}, "ground_state": {"method": "r²SCAN", "program": "our DFT code", "energy_above_hull_meV_per_atom": 8, "magnetic_order": "none"}, "notes_on_the_results": {"notes": ["Aligned by the mean electrostatic potential, HSE06's valence-band top lies 0.69 eV below r²SCAN's, and its conduction-band bottom 0.24 eV above r²SCAN's, whose gap is 1.49 eV with the supercell's settings. Unless it is said below, a deep level stays put while those edges move, so its depth changes by that edge's shift.", "The level (+1/0) is shallow: no deeper state of its electron was found by a search that began in PBEsol, and a hydrogen-like model with a calculated band mass of 0.42 free-electron masses binds it by roughly 0.055 eV.", "At a charge of +1, it has 2 O at 2.27 Å, where Ag had 2 O at 2.11 Å.", "By these energies the crystal can't form from O₂ at 1000 K and 1 bar (−1.10 eV for O), so, of the growths that its competing phases allow, the one that needs the least of that gas is taken, whether or not it is the best. These energies put the crystal 8 meV per atom above its competing phases of other formulas, which is within the functional's error, so it is taken as level with them, which narrows the chemical potentials' range or fixes them.", "At a charge of −1 the extra electrons spread widely from each of the search's usual starting structures that settled in PBEsol, whose conduction band lies too low. So two distorted starting structures were relaxed again at a k-point where that band lies 0.68 eV higher. None gave a settled structure with those electrons localised in the gap. A DX centre isn't ruled out.", "Only the nearest neighbours are listed, so longer bonds may be left out. HSE06 often makes so wide a gap too narrow, by a few tenths of an eV or, in the widest, by over 2 eV, so levels may lie further from one edge or both than is given, and one just inside the true gap may be missed. The edges' error also passes into the formation energies of charged states, and of those with a shallow or localised carrier."]}, "run_times": {"this_property": ["Our DFT code, r²SCAN single point (8 atoms, 128 k-points): 5 s on 4 vCPUs (AMD EPYC).", "Our DFT code, HSE06 single point with band energies (8 atoms, 225 k-points, bands at 3 k-points): 62 s on 16 vCPUs (AMD EPYC).", "Our DFT code, r²SCAN single point with band energies (8 atoms, 225 k-points, bands at 4 k-points): 7 s on 4 vCPUs (AMD EPYC).", "Our DFT code, r²SCAN DFPT Γ-point phonons, permittivity and Born charges with their ground state (8 atoms, 225 k-points, further k-points of its own for the field's response): 18 s on 16 vCPUs (AMD EPYC).", "pydefect, finite-size charge corrections, 6 runs: 2 to 4 s each on 4 vCPUs, summing to 16 s.", "Its runs, timed or not, include those on the perfect crystal, and any on an element, but not those behind its hull of competing phases."]}}